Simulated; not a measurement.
{"formula": "TlYGeS4", "space_group": "P2_1/m", "property": "spin–orbit splittings at the band edges", "method": {"name": "r²SCAN with spin–orbit coupling", "program": "dft", "known_error": "In our tests on 11 semiconductors with no atom heavier than tellurium, r²SCAN's split-off energies were typically 5% under the measured ones (in Carrier and Wei, arXiv:cond-mat/0403409), while its gaps are usually too narrow, and its spin splittings have had only one test against measurement (Sakano et al., arXiv:1205.3005)."}, "notes": ["The bands, and so the gap, were made self-consistent with spin–orbit coupling, with no atom moved.", "The crystal has an inversion, which with time reversal keeps every level twofold, so no band's spins are split.", "Coordinates of k are in the reciprocal axes of the conventional cell.", "The remaining notes are on the crystal's structure and ground state.", "The gap in r²SCAN+rVV10 is typically 20 to 30% too narrow, by our tests."], "values": {"r²SCAN_gap_without_the_coupling_eV": 2.28, "r²SCAN_gap_with_the_coupling_eV": 2.23, "valence_top_at": "Γ", "conduction_bottom_at": "near k = (0.09, 0, −0.33)", "valence_spin_splitting_meV": 0, "valence_spin_splitting_coefficient_α_eV_Å": 0, "conduction_spin_splitting_meV": 0, "conduction_spin_splitting_coefficient_α_eV_Å": 0}, "structure": {"cell": {"a": 6.428, "b": 6.575, "c": 8.563, "beta": 108.09}, "sites": [["Tl", "2e", 0.2451, 0.25, 0.4361], ["Y", "2e", 0.2696, 0.25, 0.945], ["Ge", "2e", 0.7217, 0.25, 0.8211], ["S", "2e", 0.921, 0.25, 0.6562], ["S", "2e", 0.9329, 0.25, 0.0797], ["S", "4f", 0.4909, 0.5081, 0.7865]], "relaxed_in": "r²SCAN+rVV10", "starting_structure": "a calculated one from the Alexandria database"}, "ground_state": {"method": "r²SCAN+rVV10", "program": "dft", "energy_above_hull_meV_per_atom": 1, "magnetic_order": "none"}, "notes_on_the_results": {"notes": ["Without the coupling, neither edge is a threefold level that lies clear of the other bands, so no split-off energy is given."]}, "run_times": {"this_property": ["r²SCAN single point (14 atoms, 30 k-points): 14 s on 4 vCPUs (Intel Xeon).", "r²SCAN single point (14 atoms, 120 k-points): 5 s on 16 vCPUs (AMD EPYC).", "r²SCAN single point with band energies, 2 runs (14 atoms, 30 k-points): 4 s (bands at 40 k-points) and 9 s (bands at 76 k-points) on 16 vCPUs.", "r²SCAN single point with band energies (14 atoms, 30 k-points, bands at 37 k-points): 22 s on 4 vCPUs (Intel Xeon).", "r²SCAN+SOC single point with band energies (14 atoms, 30 k-points, with a search for the band edges over many further k-points): 7 s on 16 vCPUs (AMD EPYC).", "Together these used 9.1 vCPU-minutes."]}}